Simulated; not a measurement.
{"formula": "In4Te3", "space_group": "Pnnm", "property": "Seebeck coefficient against doping and temperature", "of": {"carriers": "holes"}, "method": {"name": "Boltzmann equation at a constant relaxation time, on r²SCAN's bands with spin–orbit coupling and without rVV10", "program": "The DFT code and BoltzTraP2 26.3.1", "known_error": "In our tests on 18 doped crystals with gaps under 1 eV in r²SCAN, it missed 76 measured coefficients by 24 μV/K in the median, and nine in ten by under 100. Our checks add no k-points between the lines that a note describes, so a value can occasionally be off by several times what they show, above all where many bands cross near an edge, as in a supercell."}, "notes": ["The undoped values hang on the gap, and the coefficient above all on the assumption that electrons and holes have the same relaxation time. At 300 K they hold only for a perfect crystal, since a real one's defects can outnumber so few carriers.", "Each mass is that of one parabolic band with as many holes and the same conductivity or Seebeck coefficient. Those are of the holes alone, and count the undoped crystal's own among them.", "The values without an axis are for grains of all orientations side by side.", "While one sign of carrier conducts, the coefficient depends on how the relaxation time changes with energy, and not on its length. The second set of values has scattering in proportion to the density of states, which in doped crystals missed measurements by more, nearly always falling short, and sometimes had the wrong sign.", "Doping only moves the Fermi level in the static crystal's bands, which is crude at 10²¹ per cm³. Phonon drag and polarons are left out, and whether the crystal can be so doped or so heated isn't calculated."], "caution": "Some of these results are doubtful; see the notes after them.", "structure": {"cell": {"a": 12.838, "b": 15.713, "c": 4.454}, "sites": [["In", "4g", 0.0257, 0.1852, 0], ["In", "4g", 0.1063, 0.4292, 0], ["In", "4g", 0.1456, 0.0375, 0], ["In", "4g", 0.1554, 0.7145, 0], ["Te", "4g", 0.3525, 0.4241, 0], ["Te", "4g", 0.3598, 0.0961, 0], ["Te", "4g", 0.3628, 0.7758, 0]], "relaxed_in": "r²SCAN+rVV10", "starting_structure": "a measured one from the Crystallography Open Database"}, "values": {"net_doping_per_cm3": [1e+18, 1e+19, 1e+20, 1e+21], "seebeck_coefficient_microvolt_per_K": {"300 K": [331, 144, 63, 8], "600 K": [191, 241, 118, 43], "900 K": [-64, 153, 169, 75]}, "seebeck_coefficient_with_scattering_by_density_of_states_microvolt_per_K": {"300 K": [294, 100, -28, -30], "600 K": [120, 162, 4, -34], "900 K": [-18, 99, 48, -34]}, "seebeck_coefficient_by_axis_microvolt_per_K": {"a": {"300 K": [338, 151, 74, 39], "600 K": [-26, 254, 140, 75], "900 K": [-250, 3, 195, 100]}, "b": {"300 K": [325, 136, 38, null], "600 K": [263, 218, 80, null], "900 K": [17, 173, 122, null]}, "c": {"300 K": [351, 168, 97, 14], "600 K": [197, 295, 164, 49], "900 K": [13, 228, 215, 86]}}, "conductivity_over_relaxation_time_1e18_per_ohm_m_s": {"300 K": [0.13, 1.3, 7.2, 21], "600 K": [0.17, 0.94, 6.2, 22], "900 K": [0.76, 0.94, 4.9, 21]}, "conductivity_over_relaxation_time_by_axis_1e18_per_ohm_m_s": {"a": {"300 K": [0.049, 0.49, 3.5, 15], "600 K": [0.1, 0.4, 3.1, 16], "900 K": [0.68, 0.59, 2.6, 15]}, "b": {"300 K": [0.28, 2.6, 11, null], "600 K": [0.29, 1.8, 9.2, null], "900 K": [1.0, 1.4, 6.8, null]}, "c": {"300 K": [0.065, 0.68, 6.8, 36], "600 K": [0.12, 0.66, 6.2, 34], "900 K": [0.61, 0.82, 5.3, 32]}}, "undoped_seebeck_coefficient_microvolt_per_K": {"300 K": -33, "600 K": -57, "900 K": -96}, "undoped_seebeck_coefficient_with_scattering_by_density_of_states_microvolt_per_K": {"300 K": -203, "600 K": -73, "900 K": -36}, "undoped_seebeck_coefficient_by_axis_microvolt_per_K": {"a": {"300 K": -365, "600 K": -288, "900 K": -272}, "b": {"300 K": 240, "600 K": 87, "900 K": -13}, "c": {"300 K": -245, "600 K": -72, "900 K": -22}}, "undoped_conductivity_over_relaxation_time_1e18_per_ohm_m_s": {"300 K": 0.0027, "600 K": 0.14, "900 K": 0.77}, "undoped_conductivity_over_relaxation_time_by_axis_1e18_per_ohm_m_s": {"a": {"300 K": 0.002, "600 K": 0.12, "900 K": 0.72}, "b": {"300 K": 0.004, "600 K": 0.2, "900 K": 0.98}, "c": {"300 K": 0.002, "600 K": 0.11, "900 K": 0.61}}, "undoped_carriers_of_each_sign_per_cm3": {"300 K": 9500000000000000.0, "600 K": 6.6e+17, "900 K": 5e+18}, "fermi_level_below_the_valence_band_top_eV": {"300 K": [-0.04, 0.04, 0.2, 0.42], "600 K": [-0.12, -0.01, 0.16, 0.4], "900 K": [-0.15, -0.09, 0.1, 0.38]}, "conductivity_mass_in_electron_masses": {"300 K": [0.22, 0.23, 0.39, 1.4], "600 K": [0.29, 0.3, 0.46, 1.3], "900 K": [0.44, 0.45, 0.58, 1.3]}, "seebeck_mass_in_electron_masses": {"300 K": [0.28, 0.27, 0.46, null], "600 K": [0.32, 0.33, 0.48, 0.72], "900 K": [0.43, 0.44, 0.54, 0.87]}, "highest_power_factor_over_relaxation_time_1e10_W_per_m_K2_s": {"300 K": 3.9, "600 K": 8.9, "900 K": 15}, "doping_at_that_power_factor_per_cm3": {"300 K": 2e+20, "600 K": 2e+20, "900 K": 2e+20}, "seebeck_coefficient_at_that_power_factor_microvolt_per_K": {"300 K": 58, "600 K": 102, "900 K": 132}, "with_a_coefficient_of_at_least_100_microvolt_per_K": {"highest_power_factor_over_relaxation_time_1e10_W_per_m_K2_s": {"300 K": 2.6}, "doping_at_that_power_factor_per_cm3": {"300 K": 8e+18}, "seebeck_coefficient_at_that_power_factor_microvolt_per_K": {"300 K": 158}}, "gap_of_these_bands_eV": 0.31}, "ground_state": {"method": "r²SCAN+rVV10", "program": "dft", "energy_above_hull_meV_per_atom": 0, "magnetic_order": "none"}, "notes_on_the_results": {"notes": ["The undoped crystal's own electrons and holes change the coefficient by 10 μV/K or more up to 10¹⁸ per cm³ at 600 K and up to 10¹⁹ at 900 K, and the second set's often at heavier doping and lower temperature too. Those values, of which some even have their sign reversed, hang on the gap, and on giving electrons and holes the same relaxation time. r²SCAN usually makes a gap too narrow. HSE06 gives these bands a gap of 0.44 eV.", "The bands have a gap of 0.31 eV, against a gap of 0.34 eV without spin–orbit coupling.", "The sums count the calculated bands' states within 1.2 eV of the band edges, with BoltzTraP2's limit on the Fermi function's argument (fd._FD_XMAX) set to 60. For the second set, our script finds the mean squared velocity at each energy in bins of 0.005 meV, on up to eight randomly shifted k-meshes.", "BoltzTraP2 interpolated the bands from 762 k-points that symmetry leaves distinct, and misses further points near the edges by about 3 meV. The crystal's lattice planes lie up to 15.7 Å apart, so each k-point near a band edge was put on a line of 16 across the zone, at right angles to those planes. As a check, the sums were repeated with lines of half as many, and with a Fourier series that is smoother from one line to the next, each time with other random shifts. That changes the given tables of Seebeck coefficients and conductivities by 4% or less, with a coefficient's size taken as at least 86 μV/K and at most 500. Any that it changes by over 5%, or doesn't give, is null, as is an axis's coefficient wherever its conductivity is. So is any mass or power factor that rests on one, or itself changes by over 10%, or whose best doping isn't settled. A Seebeck mass is also null where the coefficient is under 10 μV/K in size.", "The highest power factor is sought among the dopings of 10¹⁷ to 10²¹ per cm³ that give the coefficient the carriers' own sign, and leave the Fermi level within 0.5 eV of the gap. At 300 K its coefficient is under 100 μV/K in size, so the carriers' own conduction of heat would leave a poor thermoelectric.", "The remaining notes are on the crystal's structure and ground state.", "The ground state's band edges weren't searched for again with spin–orbit coupling, so its gap with that may be too wide.", "In r²SCAN+rVV10, a gap as narrow as this crystal's is often half the real one, or less."]}, "run_times": {"this_property": ["r²SCAN single point, 2 runs (28 atoms): 38 s (12 k-points) and 64 s (60 k-points) on 4 vCPUs (Intel Xeon 6975P-C).", "r²SCAN single point with band energies (28 atoms, 24 k-points, bands at 66 k-points): 4 s on one H100 GPU.", "r²SCAN single point with band energies (28 atoms, 24 k-points, bands at 4 k-points): 34 s on 4 vCPUs (Intel Xeon 6975P-C).", "r²SCAN+SOC single point with band energies, 8 runs (28 atoms, 24 k-points): from 74 s (bands at 18 k-points) to 6.8 min (bands at 93 k-points) on 16 vCPUs, summing to 39 min.", "r²SCAN+SOC single point with band energies, 2 runs (28 atoms, 24 k-points): 6 s (bands at 42 k-points) and 9 s (bands at 94 k-points) on one H100 GPU.", "BoltzTraP2, band interpolation and Boltzmann transport, 3 runs (28 atoms, 17 bands): from 17 s (762 irreducible k-points) to 26 s (494 irreducible k-points) on 4 vCPUs (AMD EPYC), summing to 65 s.", "Together these used 11 vCPU-hours and 19 s of an H100."]}}